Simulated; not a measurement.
{"formula": "Co23B6", "space_group": "Fm-3m", "property": "a calculation that gave no result", "of": {"calculation": "small strains"}, "method": {"name": "small strains, for the crystal as relaxed in r²SCAN", "program": "The DFT code for the ground state"}, "notes": ["The remaining notes are on the crystal's structure and ground state.", "r²SCAN puts the magnetic metals Cr, Fe and Co too low in energy beside many of their compounds, so one that has been made can seem unstable, most of all where that element is among its competing phases.", "r²SCAN can give a metal moments that are too large, or that the real one lacks, and can choose the wrong order."], "structure": {"cell": {"a": 10.373}, "sites": [["Co", "4a", 0, 0, 0], ["Co", "8c", 0.25, 0.25, 0.25], ["Co", "32f", 0.3798, 0.3798, 0.3798], ["Co", "48h", 0, 0.1706, 0.1706], ["B", "24e", 0.2759, 0, 0]], "relaxed_in": "r²SCAN", "starting_structure": "a measured one from the Crystallography Open Database"}, "ground_state": {"method": "r²SCAN", "program": "dft", "energy_above_hull_meV_per_atom": 34, "magnetic_order": "ferromagnetic"}, "notes_on_the_results": {"notes": ["A strained cell's electrons did not reach self-consistency."]}, "run_times": {"this_calculation": ["r²SCAN relaxation in a fixed cell for the elastic constants (29 atoms, 8×8×8 k-mesh, spin-polarised, 4 steps): 21 min on 16 vCPUs (Intel Xeon).", "r²SCAN relaxation in a fixed cell for the elastic constants, with its SCF unconverged, 4 runs (29 atoms, 8×8×8 k-mesh, spin-polarised): 7.5 to 29 min each on 16 vCPUs (AMD EPYC), summing to 65 min.", "Together these used 23 vCPU-hours."]}}